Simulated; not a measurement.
{"formula": "SrCaCuAl", "space_group": "R3m", "property": "plasma frequency and Fermi velocity", "method": {"name": "r²SCAN+rVV10", "program": "The DFT code and BoltzTraP2 26.3.1", "known_error": "In our tests on 28 metals, its plasma frequencies missed the measured ones by 13% in the median and were mostly too high, most of all in the magnets Fe and FeSn, at 1.7 and 2.6 times the measured."}, "notes": ["BoltzTraP2 interpolated the bands from 169 irreducible k-points. The sums over the Fermi surface are at 300 K, without spin–orbit coupling. The plasma frequency is Drude's, unscreened. All electrons are taken to have one mean free path λ, which isn't calculated. Correlations that make electrons heavier are left out.", "These are the figures of the magnetic order that is given, and can change much with that order."], "caution": "The crystal's structure or ground state is in some doubt; see the notes after the results.", "structure": {"cell": {"a": 4.339, "c": 22.881}, "sites": [["Sr", "3a", 0, 0, 0], ["Ca", "3a", 0, 0, 0.1757], ["Cu", "3a", 0, 0, 0.4276], ["Al", "3a", 0, 0, 0.7606]], "relaxed_in": "r²SCAN+rVV10", "starting_structure": "a calculated one from the Alexandria database"}, "values": {"plasma_frequency_eV": 3.8, "rms_fermi_velocity_1e5_m_per_s": 4.84, "resistivity_times_mean_free_path_1e-16_ohm_m2": 18.3, "lowest_plasma_frequency_eV": 3.61, "highest_plasma_frequency_eV": 3.9, "resistivity_times_mean_free_path_along_best_axis_1e-16_ohm_m2": 18.1, "resistivity_times_mean_free_path_along_worst_axis_1e-16_ohm_m2": 18.5, "spin_polarisation_of_current_percent": 20}, "ground_state": {"method": "r²SCAN+rVV10", "program": "dft", "energy_above_hull_meV_per_atom": 80, "magnetic_order": "ferromagnetic", "kind_of_order_is_decided_in_this_method": false}, "notes_on_the_results": {"notes": ["The plasma frequency is 3.90 eV in the ab plane and 3.61 along c, with a root mean square of 3.80.", "The resistivity times λ is 18.1 × 10⁻¹⁶ Ω m² in the ab plane and 18.5 along c, with a harmonic mean of 18.3.", "The mean plasma frequency is 2.95 eV for the majority spin and 2.40 eV for the minority spin, which add in squares. In these sums the two spins have 0.42 and 0.32 states per eV and atom, with root-mean-square velocities of 4.98 and 4.66 × 10⁵ m/s. With one relaxation time, the current's spin polarisation is 20%, in favour of the majority spin.", "The remaining notes are on the crystal's structure and ground state.", "The magnetic order is undecided, since no order with opposed spins was tried. DFT often gives a metal weak moments that the real one lacks, so this one's may not be real."]}, "run_times": {"this_property": ["r²SCAN+rVV10 single point with band energies, 3 runs (4 atoms, 2,025 k-points, spin-polarised): from 21 s (bands at 66 k-points) to 66 s (bands at 320 k-points) on 16 vCPUs, summing to 2.4 min.", "BoltzTraP2, band interpolation and Boltzmann transport, 2 runs (4 atoms, 8 bands): 9 s (169 irreducible k-points) and 13 s (66 irreducible k-points) on 4 vCPUs (AMD EPYC).", "Together these used 40 vCPU-minutes."]}}